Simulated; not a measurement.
{"formula": "Mg2Pd2Zn3", "space_group": "C2/m", "property": "optical response and colour of a metal", "method": {"name": "r²SCAN", "program": "dft", "known_error": "In our tests on 21 metals, its reflectance near 633 nm missed the measured one by 4 percentage points in the median, but by 19 to 28 in copper, TiN and AuAl₂, and in an earlier test by 38 in VN."}, "notes": ["The spectrum is that of independent particles, without local fields or spin–orbit coupling. The free electrons' damping isn't calculated, but taken as 0.1 eV. The transitions between bands are smeared by 0.1 eV, and their lifetimes, which would smooth peaks and dips, are left out.", "A reflectance is a flat surface's at normal incidence, and the colour is that of its mirror reflection in daylight. They and ε are means over polarisations. The film is free-standing and has that mean ε, and the sunlight is AM1.5G. The sphere is far smaller than the wavelength, and a value for a range is a mean over photon energy.", "The lowest plasmon is taken as the first energy at which ε₁ rises through zero with an ε₂ under 2, or under 5 if that zero is sharp. The strongest peak of energy loss can lie far higher. Over 8 eV ε₁ often grazes zero, so the plasmon can be many eV wide, and another zero could have counted. Its energy hasn't been tested against measurement."], "structure": {"cell": {"a": 9.016, "b": 4.156, "c": 6.457, "beta": 110.26}, "sites": [["Mg", "4i", 0.359, 0, 0.2308], ["Pd", "4i", 0.3516, 0, 0.8001], ["Zn", "2a", 0, 0, 0], ["Zn", "4i", 0.1207, 0, 0.4349]], "relaxed_in": "r²SCAN", "starting_structure": "a calculated one from the Alexandria database"}, "values": {"unscreened_plasma_energy_of_free_electrons_eV": 7.23, "least_unscreened_plasma_energy_over_polarisations_eV": 6.52, "polarisation_of_plasmon_and_onset": "in the direction in which the crystal conducts best", "lowest_plasmon_eV": 11.43, "interband_onset_eV": null, "reflectance_percent": {"450 nm": 60, "550 nm": 76, "633 nm": 81, "650 nm": 82}, "permittivity_at_633_nm": {"ε1": -17, "ε2": 8.9}, "interband_ε2": {"0.5 eV": 74, "0.75 eV": 43, "1 eV": 27, "1.25 eV": 21, "1.5 eV": 15, "2 eV": 7.9, "3 eV": 6.9, "5 eV": 3.8}, "plasmonic_quality_−ε1/ε2_at_633_nm": 1.9, "colour_CIELAB": {"L*": 89, "a*": 0, "b*": 13, "C*": 13}, "sunlight_absorbed_by_an_opaque_piece_percent": 21, "daylight_through_a_10_nm_film_percent": 39, "width_of_hyperbolic_range_eV": 0.0, "absorption_of_a_small_sphere_in_water_um2_per_um3": {"400 to 700 nm": 24, "700 to 1350 nm": 2.2}, "mean_interband_ε2_from_800_to_2500_nm": 32}, "ground_state": {"method": "r²SCAN", "program": "dft", "energy_above_hull_meV_per_atom": 60, "magnetic_order": "none"}, "notes_on_the_results": {"notes": ["The free electrons' plasma energy is 7.23 eV (7.7 nearly perpendicular to the ab plane, 7.4 along b and 6.5 at 9° from a). The plasmon is given for light polarised in the direction in which the crystal conducts best. With the transitions between bands, the lowest plasmon lies at 11.43 eV, where that polarisation's ε₁ rises through zero and ε₂, with the free electrons' part, is 1.3.", "Up to 8 eV, the mean ε₂ of the transitions between bands has a local peak of 7.3 at 2.8 eV. For light polarised in the direction in which the crystal conducts best, the ε₂ of the transitions between bands is already over 1 at 0.3 eV, the lowest energy that is looked at, so no onset is given. A clear window, in which it stays under 1 just above the plasmon, is looked for only where the plasmon lies under 5 eV.", "At 633 nm, depending on the polarisation, the reflectance runs from 79 to 85%, a contrast of 5 points by the unrounded values.", "The absorption of a small sphere of it in water has no strong, clear peak between 0.5 and 5 eV, but rises to 138 μm² per μm³ by 5 eV. The sphere's plasmon needs ε₁ near −3.5 and a small ε₂."]}, "run_times": {"this_property": ["r²SCAN single point with independent-particle optics (7 atoms, 576 k-points, 93 bands, k·p interpolation between the k-points): 1.7 min on 4 vCPUs (Intel Xeon)."]}}